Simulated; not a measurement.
{"material": "amorphous Sc₀.₉Ti₀.₁O₁.₅₅ on 4H-SiC", "family": "amorphous insulators on GaN and silicon carbide", "design": {"channel": "4H-SiC", "host": "Sc", "guest": "Ti", "share": 0.1, "nitrogen": 0}, "what": "one periodic stack of partly crystallised Sc₀.₉Ti₀.₁O₁.₅₅ and 4H-SiC(0001), with two interfaces", "formula": "Sc36Ti4C120H24O74Si120", "method": "Quenched from the melt with the learned potential PET-MAD, and partly relaxed in r²SCAN with the channel's inner planes held. The barriers use this stack's line-up, HSE06 edges for the channel, and dielectric-dependent PBE0 edges for the vibrating glass. The channel is two mirrored halves, whose backs are capped with hydrogen and face each other across a gap.", "check_against_measurements": {"summary": "Barriers for holes were compared with 18 photoemission values from three groups, mostly of simple oxides on GaN. A change of insulator within one group's values was 0.63 eV off, against 1.03 eV for predicting no change, but among the metal oxides alone it was hardly better than predicting no change. Barriers for electrons failed the same check (1.6 eV off, no better than no change), and oxynitrides, the interface's own dipole and the other properties are unchecked.", "properties": {"barrier for holes": {"bar": "missed, with an error in a change of 0.63 eV, where 0.5 was allowed and predicting no change gives 1.03", "least_change_taken_as_resolved": "0.65 eV"}}, "failed": {"barrier for electrons": "an error in a change of 1.63 eV, against a bar of 0.50 and 1.60 for predicting no change"}}, "known_limit": "Against 12 measured cases on GaN and SiC, ten of this method's conduction edges were within about 0.8 eV, as often high as low. MgO's was about 3 eV too low, and that of an oxide of Al and Ti 1.5 eV too high. So a change in the barrier for electrons between insulators was no better than predicting none.", "caveats": ["By our own rule, a cell is partly crystallised if its cations' strongest Bragg peak is over half a perfect crystal's. Glassy ones have 0.15 to 0.4 of it, and some lie between.", "The hybrid's gaps of these glasses can miss those of real films by about 2 eV either way. Silica's is 9.9 eV against a measured 8.9 (Afanas'ev and Stesmans, 2000), and MgO's barriers on GaN are 2.3 eV for holes and 0.1 for electrons, against a measured 1.2 and 2.8 (Supardan and colleagues, 2019)."], "quench_ps": 13.8, "partly_crystallised": true, "strongest_bragg_peak_of_the_cations": 0.597, "barriers_ev": {"electrons": 0.34, "holes": 2.396}, "r2scan_gap_at_one_k_point_ev": 1.714, "largest_force_left_ev_angstrom": 0.12, "structure_from_learned_potential": {"lattice_angstrom": [[9.228, 5.328, 0.0], [-9.228, 5.328, 0.0], [0.0, 0.0, 43.362]], "sites_fractional": [["Si", 0.9977, 0.4993, 0.6325], ["Si", 0.1645, 0.8337, 0.6327], ["Si", 0.9979, 0.9994, 0.6323], ["Si", 0.1655, 0.3326, 0.6324], ["Si", 0.3309, 0.6659, 0.6323], ["Si", 0.3321, 0.1659, 0.633], ["Si", 0.5, 0.4993, 0.6325], ["Si", 0.6658, 0.8335, 0.6326], ["Si", 0.4997, 0.0, 0.6329], ["Si", 0.6655, 0.3331, 0.6328], ["Si", 0.8337, 0.6674, 0.6321], ["Si", 0.8336, 0.1673, 0.6324], ["C", 0.1657, 0.6675, 0.618], ["C", 0.3331, 0.0002, 0.6184], ["C", 0.1667, 0.1668, 0.6181], ["C", 0.3334, 0.5002, 0.6182], ["C", 0.4984, 0.8331, 0.6182], ["C", 0.4986, 0.3326, 0.6182], ["C", 0.6652, 0.6666, 0.6181], ["C", 0.8316, 0.9992, 0.6177], ["C", 0.6652, 0.1666, 0.6182], ["C", 0.8312, 0.4987, 0.6178], ["C", 0.9998, 0.8334, 0.6175], ["C", 0.0001, 0.3332, 0.6177], ["Si", 0.1665, 0.6669, 0.5743], ["Si", 0.3333, 0.0002, 0.5744], ["Si", 0.1667, 0.1667, 0.5743], ["Si", 0.3334, 0.5001, 0.5742], ["Si", 0.4997, 0.8334, 0.5743], ["Si", 0.4997, 0.3332, 0.5743], ["Si", 0.6663, 0.6667, 0.5742], ["Si", 0.8329, 0.9997, 0.5742], ["Si", 0.6663, 0.1666, 0.5743], ["Si", 0.8327, 0.4995, 0.5742], ["Si", 0.0001, 0.8333, 0.5741], ["Si", 1.0, 0.3332, 0.5742], ["C", 0.1667, 0.5, 0.5595], ["C", 0.3333, 0.8333, 0.5595], ["C", 0.1667, 1.0, 0.5595], ["C", 0.3333, 0.3333, 0.5595], ["C", 0.5, 0.6667, 0.5595], ["C", 0.5, 0.1667, 0.5595], ["C", 0.6667, 0.5, 0.5595], ["C", 0.8333, 0.8333, 0.5595], ["C", 0.6667, 1.0, 0.5595], ["C", 0.8333, 0.3333, 0.5595], ["C", 0.0, 0.6667, 0.5595], ["C", 0.0, 0.1667, 0.5595], ["Si", 0.1667, 0.5, 0.5159], ["Si", 0.3333, 0.8333, 0.5159], ["Si", 0.1667, 1.0, 0.5159], ["Si", 0.3333, 0.3333, 0.5159], ["Si", 0.5, 0.6667, 0.5159], ["Si", 0.5, 0.1667, 0.5159], ["Si", 0.6667, 0.5, 0.5159], ["Si", 0.8333, 0.8333, 0.5159], ["Si", 0.6667, 1.0, 0.5159], ["Si", 0.8333, 0.3333, 0.5159], ["Si", 0.0, 0.6667, 0.5159], ["Si", 0.0, 0.1667, 0.5159], ["C", 0.1667, 0.6667, 0.5013], ["C", 0.3333, 0.0, 0.5013], ["C", 0.1667, 0.1667, 0.5013], ["C", 0.3333, 0.5, 0.5013], ["C", 0.5, 0.8333, 0.5013], ["C", 0.5, 0.3333, 0.5013], ["C", 0.6667, 0.6667, 0.5013], ["C", 0.8333, 0.0, 0.5013], ["C", 0.6667, 0.1667, 0.5013], ["C", 0.8333, 0.5, 0.5013], ["C", 0.0, 0.8333, 0.5013], ["C", 0.0, 0.3333, 0.5013], ["Si", 0.1667, 0.6667, 0.4578], ["Si", 0.3333, 0.0, 0.4578], ["Si", 0.1667, 0.1667, 0.4578], ["Si", 0.3333, 0.5, 0.4578], ["Si", 0.5, 0.8333, 0.4578], ["Si", 0.5, 0.3333, 0.4578], ["Si", 0.6667, 0.6667, 0.4578], ["Si", 0.8333, 0.0, 0.4578], ["Si", 0.6667, 0.1667, 0.4578], ["Si", 0.8333, 0.5, 0.4578], ["Si", 0.0, 0.8333, 0.4578], ["Si", 0.0, 0.3333, 0.4578], ["C", 1.0, 0.5, 0.4434], ["C", 0.1667, 0.8333, 0.4434], ["C", 0.0, 0.0, 0.4434], ["C", 0.1667, 0.3333, 0.4434], ["C", 0.3333, 0.6667, 0.4434], ["C", 0.3333, 0.1667, 0.4434], ["C", 0.5, 0.5, 0.4434], ["C", 0.6667, 0.8333, 0.4434], ["C", 0.5, 1.0, 0.4434], ["C", 0.6667, 0.3333, 0.4434], ["C", 0.8333, 0.6667, 0.4434], ["C", 0.8333, 0.1667, 0.4434], ["Si", 1.0, 0.5, 0.3997], ["Si", 0.1667, 0.8333, 0.3997], ["Si", 0.0, 0.0, 0.3997], ["Si", 0.1667, 0.3333, 0.3997], ["Si", 0.3333, 0.6667, 0.3997], ["Si", 0.3333, 0.1667, 0.3997], ["Si", 0.5, 0.5, 0.3997], ["Si", 0.6667, 0.8333, 0.3997], ["Si", 0.5, 1.0, 0.3997], ["Si", 0.6667, 0.3333, 0.3997], ["Si", 0.8333, 0.6667, 0.3997], ["Si", 0.8333, 0.1667, 0.3997], ["C", 0.1667, 0.6667, 0.3852], ["C", 0.3333, 0.0, 0.3852], ["C", 0.1667, 0.1667, 0.3852], ["C", 0.3333, 0.5, 0.3852], ["C", 0.5, 0.8333, 0.3852], ["C", 0.5, 0.3333, 0.3852], ["C", 0.6667, 0.6667, 0.3852], ["C", 0.8333, 0.0, 0.3852], ["C", 0.6667, 0.1667, 0.3852], ["C", 0.8333, 0.5, 0.3852], ["C", 0.0, 0.8333, 0.3852], ["C", 0.0, 0.3333, 0.3852], ["H", 0.1667, 0.6667, 0.3605], ["H", 0.3333, 0.0, 0.3605], ["H", 0.1667, 0.1667, 0.3605], ["H", 0.3333, 0.5, 0.3605], ["H", 0.5, 0.8333, 0.3605], ["H", 0.5, 0.3333, 0.3605], ["H", 0.6667, 0.6667, 0.3605], ["H", 0.8333, 0.0, 0.3605], ["H", 0.6667, 0.1667, 0.3605], ["H", 0.8333, 0.5, 0.3605], ["H", 0.0, 0.8333, 0.3605], ["H", 0.0, 0.3333, 0.3605], ["Si", 0.0011, 0.4999, 0.9995], ["Si", 0.1671, 0.8334, 0.9992], ["Si", 0.0027, 0.0022, 0.0009], ["Si", 0.1686, 0.3341, 0.9995], ["Si", 0.3324, 0.6673, 0.9996], ["Si", 0.3339, 0.1701, 0.999], ["Si", 0.5018, 0.5016, 0.0], ["Si", 0.6687, 0.8354, 0.0003], ["Si", 0.5006, 0.0013, 0.9989], ["Si", 0.6655, 0.3315, 0.9999], ["Si", 0.8355, 0.6688, 0.0007], ["Si", 0.8345, 0.1668, 0.9997], ["C", 0.1673, 0.6671, 0.0145], ["C", 0.3347, 0.0027, 0.0133], ["C", 0.1694, 0.1693, 0.0145], ["C", 0.3347, 0.5016, 0.014], ["C", 0.5003, 0.8346, 0.0137], ["C", 0.5005, 0.3346, 0.0144], ["C", 0.6676, 0.668, 0.0146], ["C", 0.834, 0.0004, 0.0149], ["C", 0.6666, 0.1663, 0.0142], ["C", 0.833, 0.4994, 0.0139], ["C", 0.0016, 0.8338, 0.0148], ["C", 0.0018, 0.3333, 0.0141], ["Si", 0.1668, 0.6667, 0.0578], ["Si", 0.3337, 0.0008, 0.0574], ["Si", 0.1675, 0.1674, 0.058], ["Si", 0.3333, 0.5003, 0.0578], ["Si", 0.4999, 0.8337, 0.0577], ["Si", 0.4999, 0.3334, 0.0579], ["Si", 0.6668, 0.6669, 0.0581], ["Si", 0.8333, 0.0, 0.0581], ["Si", 0.6664, 0.1665, 0.0578], ["Si", 0.8332, 0.4998, 0.0578], ["Si", 0.0004, 0.8332, 0.0581], ["Si", 0.0005, 0.3332, 0.0577], ["C", 0.1667, 0.5, 0.0725], ["C", 0.3333, 0.8333, 0.0725], ["C", 0.1667, 1.0, 0.0725], ["C", 0.3333, 0.3333, 0.0725], ["C", 0.5, 0.6667, 0.0725], ["C", 0.5, 0.1667, 0.0725], ["C", 0.6667, 0.5, 0.0725], ["C", 0.8333, 0.8333, 0.0725], ["C", 0.6667, 1.0, 0.0725], ["C", 0.8333, 0.3333, 0.0725], ["C", 0.0, 0.6667, 0.0725], ["C", 0.0, 0.1667, 0.0725], ["Si", 0.1667, 0.5, 0.1161], ["Si", 0.3333, 0.8333, 0.1161], ["Si", 0.1667, 1.0, 0.1161], ["Si", 0.3333, 0.3333, 0.1161], ["Si", 0.5, 0.6667, 0.1161], ["Si", 0.5, 0.1667, 0.1161], ["Si", 0.6667, 0.5, 0.1161], ["Si", 0.8333, 0.8333, 0.1161], ["Si", 0.6667, 1.0, 0.1161], ["Si", 0.8333, 0.3333, 0.1161], ["Si", 0.0, 0.6667, 0.1161], ["Si", 0.0, 0.1667, 0.1161], ["C", 0.1667, 0.6667, 0.1307], ["C", 0.3333, 0.0, 0.1307], ["C", 0.1667, 0.1667, 0.1307], ["C", 0.3333, 0.5, 0.1307], ["C", 0.5, 0.8333, 0.1307], ["C", 0.5, 0.3333, 0.1307], ["C", 0.6667, 0.6667, 0.1307], ["C", 0.8333, 0.0, 0.1307], ["C", 0.6667, 0.1667, 0.1307], ["C", 0.8333, 0.5, 0.1307], ["C", 0.0, 0.8333, 0.1307], ["C", 0.0, 0.3333, 0.1307], ["Si", 0.1667, 0.6667, 0.1742], ["Si", 0.3333, 0.0, 0.1742], ["Si", 0.1667, 0.1667, 0.1742], ["Si", 0.3333, 0.5, 0.1742], ["Si", 0.5, 0.8333, 0.1742], ["Si", 0.5, 0.3333, 0.1742], ["Si", 0.6667, 0.6667, 0.1742], ["Si", 0.8333, 0.0, 0.1742], ["Si", 0.6667, 0.1667, 0.1742], ["Si", 0.8333, 0.5, 0.1742], ["Si", 0.0, 0.8333, 0.1742], ["Si", 0.0, 0.3333, 0.1742], ["C", 1.0, 0.5, 0.1886], ["C", 0.1667, 0.8333, 0.1886], ["C", 0.0, 0.0, 0.1886], ["C", 0.1667, 0.3333, 0.1886], ["C", 0.3333, 0.6667, 0.1886], ["C", 0.3333, 0.1667, 0.1886], ["C", 0.5, 0.5, 0.1886], ["C", 0.6667, 0.8333, 0.1886], ["C", 0.5, 1.0, 0.1886], ["C", 0.6667, 0.3333, 0.1886], ["C", 0.8333, 0.6667, 0.1886], ["C", 0.8333, 0.1667, 0.1886], ["Si", 1.0, 0.5, 0.2323], ["Si", 0.1667, 0.8333, 0.2323], ["Si", 0.0, 0.0, 0.2323], ["Si", 0.1667, 0.3333, 0.2323], ["Si", 0.3333, 0.6667, 0.2323], ["Si", 0.3333, 0.1667, 0.2323], ["Si", 0.5, 0.5, 0.2323], ["Si", 0.6667, 0.8333, 0.2323], ["Si", 0.5, 1.0, 0.2323], ["Si", 0.6667, 0.3333, 0.2323], ["Si", 0.8333, 0.6667, 0.2323], ["Si", 0.8333, 0.1667, 0.2323], ["C", 0.1667, 0.6667, 0.2468], ["C", 0.3333, 0.0, 0.2468], ["C", 0.1667, 0.1667, 0.2468], ["C", 0.3333, 0.5, 0.2468], ["C", 0.5, 0.8333, 0.2468], ["C", 0.5, 0.3333, 0.2468], ["C", 0.6667, 0.6667, 0.2468], ["C", 0.8333, 0.0, 0.2468], ["C", 0.6667, 0.1667, 0.2468], ["C", 0.8333, 0.5, 0.2468], ["C", 0.0, 0.8333, 0.2468], ["C", 0.0, 0.3333, 0.2468], ["H", 0.1667, 0.6667, 0.2715], ["H", 0.3333, 0.0, 0.2715], ["H", 0.1667, 0.1667, 0.2715], ["H", 0.3333, 0.5, 0.2715], ["H", 0.5, 0.8333, 0.2715], ["H", 0.5, 0.3333, 0.2715], ["H", 0.6667, 0.6667, 0.2715], ["H", 0.8333, 0.0, 0.2715], ["H", 0.6667, 0.1667, 0.2715], ["H", 0.8333, 0.5, 0.2715], ["H", 0.0, 0.8333, 0.2715], ["H", 0.0, 0.3333, 0.2715], ["O", 0.9963, 0.8446, 0.8986], ["O", 0.807, 0.9537, 0.908], ["Sc", 0.205, 0.0207, 0.8763], ["O", 0.8307, 0.6716, 0.9627], ["O", 0.6939, 0.3421, 0.7888], ["Sc", 0.9828, 0.6649, 0.8777], ["O", 0.476, 0.5954, 0.7863], ["Sc", 0.0179, 0.4003, 0.8149], ["O", 0.8857, 0.2201, 0.7863], ["O", 0.2087, 0.184, 0.8472], ["O", 0.9448, 0.0188, 0.8504], ["O", 0.3399, 0.9937, 0.7255], ["O", 0.9023, 0.9683, 0.7885], ["O", 0.6534, 0.3317, 0.6711], ["Sc", 0.1063, 0.9634, 0.7004], ["O", 0.1814, 0.3395, 0.9611], ["O", 0.4987, 0.9994, 0.6717], ["O", 0.4885, 0.8206, 0.7231], ["O", 0.651, 0.1359, 0.7301], ["O", 0.4583, 0.5508, 0.8487], ["Sc", 0.2914, 0.5887, 0.7597], ["O", 0.9073, 0.228, 0.8463], ["Sc", 0.4952, 0.1631, 0.9312], ["O", 0.6418, 0.1134, 0.8357], ["O", 0.1637, 0.6382, 0.9014], ["O", 0.8384, 0.9992, 0.7308], ["Sc", 0.6964, 0.5015, 0.9352], ["O", 0.7943, 0.6534, 0.8524], ["Sc", 0.5107, 0.9558, 0.7584], ["Sc", 0.1066, 0.4542, 0.931], ["O", 0.0073, 0.0046, 0.964], ["Sc", 0.3156, 0.6003, 0.8724], ["O", 0.1629, 0.9217, 0.7843], ["O", 0.9842, 0.3018, 0.9004], ["O", 0.8317, 0.665, 0.6693], ["Sc", 0.0077, 0.1621, 0.7558], ["O", 0.3568, 0.7711, 0.7856], ["Sc", 0.3131, 0.8197, 0.6991], ["O", 0.3247, 0.4891, 0.9123], ["O", 0.4769, 0.8119, 0.9061], ["O", 0.3411, 0.1868, 0.9605], ["Sc", 0.8097, 0.3145, 0.8757], ["Sc", 0.8152, 0.5302, 0.8157], ["O", 0.9962, 0.3251, 0.7318], ["O", 0.5015, 0.0023, 0.9601], ["Ti", 0.5536, 0.2095, 0.8177], ["Sc", 0.1141, 0.4615, 0.6988], ["O", 0.8299, 0.164, 0.6696], ["Sc", 0.3036, 0.3652, 0.8156], ["Sc", 0.889, 0.8576, 0.9354], ["O", 0.1694, 0.6517, 0.7289], ["O", 0.1719, 0.4088, 0.8505], ["Sc", 0.3067, 0.1259, 0.7631], ["Sc", 0.5866, 0.4771, 0.7653], ["Sc", 0.7085, 0.5176, 0.6977], ["Sc", 0.3173, 0.3192, 0.7005], ["O", 0.6679, 0.8347, 0.9618], ["Sc", 0.5055, 0.6642, 0.699], ["Ti", 0.3074, 0.3128, 0.9304], ["Sc", 0.8204, 0.318, 0.753], ["Sc", 0.7932, 0.0446, 0.8178], ["Sc", 0.9977, 0.6625, 0.7506], ["O", 0.9447, 0.4973, 0.8474], ["Sc", 0.2953, 0.8089, 0.9312], ["O", 0.3731, 0.775, 0.8437], ["O", 0.19, 0.4382, 0.7901], ["O", 0.5014, 0.4969, 0.6714], ["O", 0.9998, 0.9983, 0.6694], ["O", 0.4464, 0.0632, 0.7867], ["O", 0.3347, 0.1669, 0.6718], ["O", 0.3351, 0.6695, 0.9612], ["O", 0.1704, 0.1809, 0.7867], ["O", 0.6632, 0.6504, 0.9076], ["Sc", 0.4998, 0.9742, 0.8701], ["O", 0.4875, 0.3181, 0.7281], ["O", 0.3222, 0.4951, 0.7215], ["O", 0.6427, 0.1387, 0.9021], ["O", 0.9798, 0.5351, 0.7867], ["O", 0.3454, 0.9902, 0.9047], ["O", 0.6408, 0.6325, 0.728], ["O", 0.1747, 0.1835, 0.9051], ["O", 0.1771, 0.1487, 0.7272], ["O", 0.6393, 0.3623, 0.8473], ["O", 0.6517, 0.3246, 0.9618], ["O", 0.329, 0.6649, 0.6709], ["Ti", 0.0564, 0.2224, 0.869], ["O", 0.1744, 0.3394, 0.6705], ["Sc", 0.8037, 0.8183, 0.7537], ["Sc", 0.28, 0.881, 0.8145], ["O", 0.1132, 0.85, 0.8453], ["O", 0.9998, 0.4986, 0.6696], ["O", 0.8159, 0.4852, 0.9017], ["O", 0.6292, 0.9025, 0.7866], ["O", 0.4448, 0.3125, 0.7954], ["Sc", 0.796, 0.8351, 0.8707], ["Sc", 0.6974, 0.0203, 0.9326], ["Sc", 0.507, 0.6697, 0.9334], ["O", 0.8232, 0.4907, 0.7313], ["O", 0.1711, 0.8438, 0.671], ["O", 0.8265, 0.1591, 0.9626], ["O", 0.6507, 0.8538, 0.8432], ["O", 0.7799, 0.6406, 0.7818], ["O", 0.9714, 0.8195, 0.7318], ["Sc", 0.5086, 0.1659, 0.7008], ["O", 0.4896, 0.3414, 0.9108], ["Ti", 0.5054, 0.7493, 0.8121], ["O", 0.0041, 0.496, 0.9624], ["Sc", 0.0713, 0.0031, 0.8139], ["Sc", 0.5938, 0.4989, 0.8707], ["Sc", 0.7155, 0.0156, 0.699], ["O", 0.3854, 0.0558, 0.8457], ["O", 0.1737, 0.8314, 0.9621], ["O", 0.5068, 0.5058, 0.9618], ["O", 0.6551, 0.832, 0.6708]]}, "structure_after_r2scan": {"lattice_angstrom": [[9.228, 5.328, 0.0], [-9.228, 5.328, 0.0], [0.0, 0.0, 43.362]], "sites_fractional": [["Si", 0.9979, 0.4984, 0.6323], ["Si", 0.1645, 0.8328, 0.6322], ["Si", 0.9978, 0.9985, 0.6321], ["Si", 0.1652, 0.3315, 0.6321], ["Si", 0.3309, 0.6647, 0.632], ["Si", 0.3317, 0.1648, 0.6325], ["Si", 0.4997, 0.4982, 0.6321], ["Si", 0.6655, 0.8323, 0.6323], ["Si", 0.4993, 0.9986, 0.6324], ["Si", 0.6652, 0.3318, 0.6322], ["Si", 0.8337, 0.6665, 0.6318], ["Si", 0.833, 0.1659, 0.6323], ["C", 0.1655, 0.6665, 0.618], ["C", 0.3329, 0.9993, 0.6182], ["C", 0.1663, 0.1657, 0.6179], ["C", 0.3331, 0.4992, 0.6181], ["C", 0.4983, 0.832, 0.618], ["C", 0.4982, 0.3317, 0.6179], ["C", 0.6653, 0.6657, 0.6179], ["C", 0.8315, 0.9983, 0.6177], ["C", 0.6652, 0.1656, 0.618], ["C", 0.8315, 0.498, 0.6177], ["C", 0.9996, 0.8328, 0.6174], ["C", 0.9996, 0.3323, 0.6177], ["Si", 0.1664, 0.6667, 0.5742], ["Si", 0.3333, 0.9999, 0.5742], ["Si", 0.1666, 0.1665, 0.5742], ["Si", 0.3334, 0.4999, 0.5742], ["Si", 0.4996, 0.8332, 0.5742], ["Si", 0.4995, 0.333, 0.5741], ["Si", 0.6663, 0.6665, 0.5742], ["Si", 0.8329, 0.9995, 0.5742], ["Si", 0.6663, 0.1665, 0.5742], ["Si", 0.8329, 0.4993, 0.5741], ["Si", 1.0, 0.8331, 0.574], ["Si", 0.9999, 0.3329, 0.5742], ["C", 0.1667, 0.5, 0.5595], ["C", 0.3333, 0.8333, 0.5595], ["C", 0.1667, 1.0, 0.5595], ["C", 0.3333, 0.3333, 0.5595], ["C", 0.5, 0.6667, 0.5595], ["C", 0.5, 0.1667, 0.5595], ["C", 0.6667, 0.5, 0.5595], ["C", 0.8333, 0.8333, 0.5595], ["C", 0.6667, 1.0, 0.5595], ["C", 0.8333, 0.3333, 0.5595], ["C", 0.0, 0.6667, 0.5595], ["C", 0.0, 0.1667, 0.5595], ["Si", 0.1667, 0.5, 0.5159], ["Si", 0.3333, 0.8333, 0.5159], ["Si", 0.1667, 1.0, 0.5159], ["Si", 0.3333, 0.3333, 0.5159], ["Si", 0.5, 0.6667, 0.5159], ["Si", 0.5, 0.1667, 0.5159], ["Si", 0.6667, 0.5, 0.5159], ["Si", 0.8333, 0.8333, 0.5159], ["Si", 0.6667, 1.0, 0.5159], ["Si", 0.8333, 0.3333, 0.5159], ["Si", 0.0, 0.6667, 0.5159], ["Si", 0.0, 0.1667, 0.5159], ["C", 0.1667, 0.6667, 0.5013], ["C", 0.3333, 0.0, 0.5013], ["C", 0.1667, 0.1667, 0.5013], ["C", 0.3333, 0.5, 0.5013], ["C", 0.5, 0.8333, 0.5013], ["C", 0.5, 0.3333, 0.5013], ["C", 0.6667, 0.6667, 0.5013], ["C", 0.8333, 0.0, 0.5013], ["C", 0.6667, 0.1667, 0.5013], ["C", 0.8333, 0.5, 0.5013], ["C", 0.0, 0.8333, 0.5013], ["C", 0.0, 0.3333, 0.5013], ["Si", 0.1667, 0.6667, 0.4578], ["Si", 0.3333, 0.0, 0.4578], ["Si", 0.1667, 0.1667, 0.4578], ["Si", 0.3333, 0.5, 0.4578], ["Si", 0.5, 0.8333, 0.4578], ["Si", 0.5, 0.3333, 0.4578], ["Si", 0.6667, 0.6667, 0.4578], ["Si", 0.8333, 0.0, 0.4578], ["Si", 0.6667, 0.1667, 0.4578], ["Si", 0.8333, 0.5, 0.4578], ["Si", 0.0, 0.8333, 0.4578], ["Si", 0.0, 0.3333, 0.4578], ["C", 1.0, 0.5, 0.4434], ["C", 0.1667, 0.8333, 0.4434], ["C", 0.0, 0.0, 0.4434], ["C", 0.1667, 0.3333, 0.4434], ["C", 0.3333, 0.6667, 0.4434], ["C", 0.3333, 0.1667, 0.4434], ["C", 0.5, 0.5, 0.4434], ["C", 0.6667, 0.8333, 0.4434], ["C", 0.5, 1.0, 0.4434], ["C", 0.6667, 0.3333, 0.4434], ["C", 0.8333, 0.6667, 0.4434], ["C", 0.8333, 0.1667, 0.4434], ["Si", 1.0, 0.5, 0.3997], ["Si", 0.1667, 0.8333, 0.3997], ["Si", 0.0, 0.0, 0.3997], ["Si", 0.1667, 0.3333, 0.3997], ["Si", 0.3333, 0.6667, 0.3997], ["Si", 0.3333, 0.1667, 0.3997], ["Si", 0.5, 0.5, 0.3997], ["Si", 0.6667, 0.8333, 0.3997], ["Si", 0.5, 1.0, 0.3997], ["Si", 0.6667, 0.3333, 0.3997], ["Si", 0.8333, 0.6667, 0.3997], ["Si", 0.8333, 0.1667, 0.3997], ["C", 0.1667, 0.6667, 0.3852], ["C", 0.3333, 0.0, 0.3852], ["C", 0.1667, 0.1667, 0.3852], ["C", 0.3333, 0.5, 0.3852], ["C", 0.5, 0.8333, 0.3852], ["C", 0.5, 0.3333, 0.3852], ["C", 0.6667, 0.6667, 0.3852], ["C", 0.8333, 0.0, 0.3852], ["C", 0.6667, 0.1667, 0.3852], ["C", 0.8333, 0.5, 0.3852], ["C", 0.0, 0.8333, 0.3852], ["C", 0.0, 0.3333, 0.3852], ["H", 0.1667, 0.6667, 0.3605], ["H", 0.3333, 0.0, 0.3605], ["H", 0.1667, 0.1667, 0.3605], ["H", 0.3333, 0.5, 0.3605], ["H", 0.5, 0.8333, 0.3605], ["H", 0.5, 0.3333, 0.3605], ["H", 0.6667, 0.6667, 0.3605], ["H", 0.8333, 0.0, 0.3605], ["H", 0.6667, 0.1667, 0.3605], ["H", 0.8333, 0.5, 0.3605], ["H", 0.0, 0.8333, 0.3605], ["H", 0.0, 0.3333, 0.3605], ["Si", 0.0008, 0.4998, 0.9994], ["Si", 0.1666, 0.8331, 0.9992], ["Si", 0.002, 0.002, 0.0007], ["Si", 0.1682, 0.3335, 0.9996], ["Si", 0.3319, 0.6668, 0.9996], ["Si", 0.3335, 0.1695, 0.9993], ["Si", 0.5013, 0.5011, 0.0001], ["Si", 0.6685, 0.8351, 0.0004], ["Si", 0.5002, 0.0007, 0.9991], ["Si", 0.6655, 0.3313, 0.0001], ["Si", 0.8353, 0.6688, 0.0008], ["Si", 0.8341, 0.1666, 0.9997], ["C", 0.1669, 0.6669, 0.0143], ["C", 0.3343, 0.0023, 0.0132], ["C", 0.1688, 0.1687, 0.0144], ["C", 0.3343, 0.5012, 0.0139], ["C", 0.4999, 0.8341, 0.0136], ["C", 0.5003, 0.3343, 0.0143], ["C", 0.6673, 0.6678, 0.0144], ["C", 0.8338, 0.0004, 0.0148], ["C", 0.6663, 0.1661, 0.0141], ["C", 0.833, 0.4995, 0.0137], ["C", 0.0015, 0.834, 0.0146], ["C", 0.0014, 0.3331, 0.0139], ["Si", 0.1666, 0.6666, 0.0578], ["Si", 0.3336, 0.0006, 0.0575], ["Si", 0.1672, 0.1672, 0.058], ["Si", 0.3333, 0.5002, 0.0578], ["Si", 0.4998, 0.8336, 0.0577], ["Si", 0.4998, 0.3333, 0.0579], ["Si", 0.6667, 0.6669, 0.0581], ["Si", 0.8332, 0.9999, 0.0581], ["Si", 0.6663, 0.1663, 0.0578], ["Si", 0.8333, 0.4997, 0.0577], ["Si", 0.0003, 0.8332, 0.058], ["Si", 0.0004, 0.3331, 0.0577], ["C", 0.1667, 0.5, 0.0725], ["C", 0.3333, 0.8333, 0.0725], ["C", 0.1667, 1.0, 0.0725], ["C", 0.3333, 0.3333, 0.0725], ["C", 0.5, 0.6667, 0.0725], ["C", 0.5, 0.1667, 0.0725], ["C", 0.6667, 0.5, 0.0725], ["C", 0.8333, 0.8333, 0.0725], ["C", 0.6667, 1.0, 0.0725], ["C", 0.8333, 0.3333, 0.0725], ["C", 0.0, 0.6667, 0.0725], ["C", 0.0, 0.1667, 0.0725], ["Si", 0.1667, 0.5, 0.1161], ["Si", 0.3333, 0.8333, 0.1161], ["Si", 0.1667, 1.0, 0.1161], ["Si", 0.3333, 0.3333, 0.1161], ["Si", 0.5, 0.6667, 0.1161], ["Si", 0.5, 0.1667, 0.1161], ["Si", 0.6667, 0.5, 0.1161], ["Si", 0.8333, 0.8333, 0.1161], ["Si", 0.6667, 1.0, 0.1161], ["Si", 0.8333, 0.3333, 0.1161], ["Si", 0.0, 0.6667, 0.1161], ["Si", 0.0, 0.1667, 0.1161], ["C", 0.1667, 0.6667, 0.1307], ["C", 0.3333, 0.0, 0.1307], ["C", 0.1667, 0.1667, 0.1307], ["C", 0.3333, 0.5, 0.1307], ["C", 0.5, 0.8333, 0.1307], ["C", 0.5, 0.3333, 0.1307], ["C", 0.6667, 0.6667, 0.1307], ["C", 0.8333, 0.0, 0.1307], ["C", 0.6667, 0.1667, 0.1307], ["C", 0.8333, 0.5, 0.1307], ["C", 0.0, 0.8333, 0.1307], ["C", 0.0, 0.3333, 0.1307], ["Si", 0.1667, 0.6667, 0.1742], ["Si", 0.3333, 0.0, 0.1742], ["Si", 0.1667, 0.1667, 0.1742], ["Si", 0.3333, 0.5, 0.1742], ["Si", 0.5, 0.8333, 0.1742], ["Si", 0.5, 0.3333, 0.1742], ["Si", 0.6667, 0.6667, 0.1742], ["Si", 0.8333, 0.0, 0.1742], ["Si", 0.6667, 0.1667, 0.1742], ["Si", 0.8333, 0.5, 0.1742], ["Si", 0.0, 0.8333, 0.1742], ["Si", 0.0, 0.3333, 0.1742], ["C", 1.0, 0.5, 0.1886], ["C", 0.1667, 0.8333, 0.1886], ["C", 0.0, 0.0, 0.1886], ["C", 0.1667, 0.3333, 0.1886], ["C", 0.3333, 0.6667, 0.1886], ["C", 0.3333, 0.1667, 0.1886], ["C", 0.5, 0.5, 0.1886], ["C", 0.6667, 0.8333, 0.1886], ["C", 0.5, 1.0, 0.1886], ["C", 0.6667, 0.3333, 0.1886], ["C", 0.8333, 0.6667, 0.1886], ["C", 0.8333, 0.1667, 0.1886], ["Si", 1.0, 0.5, 0.2323], ["Si", 0.1667, 0.8333, 0.2323], ["Si", 0.0, 0.0, 0.2323], ["Si", 0.1667, 0.3333, 0.2323], ["Si", 0.3333, 0.6667, 0.2323], ["Si", 0.3333, 0.1667, 0.2323], ["Si", 0.5, 0.5, 0.2323], ["Si", 0.6667, 0.8333, 0.2323], ["Si", 0.5, 1.0, 0.2323], ["Si", 0.6667, 0.3333, 0.2323], ["Si", 0.8333, 0.6667, 0.2323], ["Si", 0.8333, 0.1667, 0.2323], ["C", 0.1667, 0.6667, 0.2468], ["C", 0.3333, 0.0, 0.2468], ["C", 0.1667, 0.1667, 0.2468], ["C", 0.3333, 0.5, 0.2468], ["C", 0.5, 0.8333, 0.2468], ["C", 0.5, 0.3333, 0.2468], ["C", 0.6667, 0.6667, 0.2468], ["C", 0.8333, 0.0, 0.2468], ["C", 0.6667, 0.1667, 0.2468], ["C", 0.8333, 0.5, 0.2468], ["C", 0.0, 0.8333, 0.2468], ["C", 0.0, 0.3333, 0.2468], ["H", 0.1667, 0.6667, 0.2715], ["H", 0.3333, 0.0, 0.2715], ["H", 0.1667, 0.1667, 0.2715], ["H", 0.3333, 0.5, 0.2715], ["H", 0.5, 0.8333, 0.2715], ["H", 0.5, 0.3333, 0.2715], ["H", 0.6667, 0.6667, 0.2715], ["H", 0.8333, 0.0, 0.2715], ["H", 0.6667, 0.1667, 0.2715], ["H", 0.8333, 0.5, 0.2715], ["H", 0.0, 0.8333, 0.2715], ["H", 0.0, 0.3333, 0.2715], ["O", 0.9979, 0.8463, 0.8984], ["O", 0.8069, 0.9537, 0.9077], ["Sc", 0.2031, 0.0216, 0.877], ["O", 0.8304, 0.6717, 0.9626], ["O", 0.6925, 0.3407, 0.7885], ["Sc", 0.9861, 0.6658, 0.8781], ["O", 0.4829, 0.6151, 0.7857], ["Sc", 0.0209, 0.4005, 0.8149], ["O", 0.8893, 0.2195, 0.7864], ["O", 0.206, 0.1825, 0.847], ["O", 0.9437, 0.0195, 0.8505], ["O", 0.3412, 0.9901, 0.7253], ["O", 0.8984, 0.9635, 0.7883], ["O", 0.6526, 0.3292, 0.6705], ["Sc", 0.1058, 0.9605, 0.7], ["O", 0.1817, 0.3392, 0.9611], ["O", 0.4971, 0.9963, 0.6712], ["O", 0.4862, 0.8172, 0.7229], ["O", 0.6499, 0.1338, 0.7294], ["O", 0.4543, 0.5347, 0.8501], ["Sc", 0.2971, 0.5914, 0.7598], ["O", 0.907, 0.2284, 0.8465], ["Sc", 0.4961, 0.1634, 0.932], ["O", 0.6391, 0.1092, 0.8361], ["O", 0.1664, 0.6397, 0.9013], ["O", 0.8372, 0.992, 0.7303], ["Sc", 0.6966, 0.5012, 0.9359], ["O", 0.7978, 0.6528, 0.8525], ["Sc", 0.5004, 0.958, 0.757], ["Sc", 0.1117, 0.4573, 0.9316], ["O", 0.0056, 0.0045, 0.9637], ["Sc", 0.3208, 0.6007, 0.8724], ["O", 0.165, 0.928, 0.7845], ["O", 0.9866, 0.3048, 0.9004], ["O", 0.8317, 0.6634, 0.6691], ["Sc", 0.0043, 0.1556, 0.7553], ["O", 0.3509, 0.7753, 0.7846], ["Sc", 0.3104, 0.8143, 0.6985], ["O", 0.3261, 0.4904, 0.9125], ["O", 0.4786, 0.8125, 0.906], ["O", 0.3412, 0.1856, 0.9605], ["Sc", 0.8138, 0.3167, 0.8768], ["Sc", 0.8165, 0.5286, 0.8164], ["O", 0.9922, 0.3187, 0.7313], ["O", 0.4999, 0.0006, 0.96], ["Ti", 0.5525, 0.2054, 0.8186], ["Sc", 0.1132, 0.4577, 0.6987], ["O", 0.8279, 0.1609, 0.6695], ["Sc", 0.3059, 0.3655, 0.8168], ["Sc", 0.8886, 0.8572, 0.9355], ["O", 0.1666, 0.6464, 0.7282], ["O", 0.171, 0.4089, 0.8509], ["Sc", 0.3048, 0.1297, 0.7635], ["Sc", 0.6017, 0.4647, 0.7637], ["Sc", 0.7056, 0.5146, 0.6964], ["Sc", 0.3162, 0.3166, 0.7], ["O", 0.6677, 0.8344, 0.9616], ["Sc", 0.5052, 0.6618, 0.6989], ["Ti", 0.3099, 0.314, 0.9312], ["Sc", 0.819, 0.3115, 0.7532], ["Sc", 0.7936, 0.0446, 0.8179], ["Sc", 0.9925, 0.6534, 0.7502], ["O", 0.948, 0.4984, 0.8474], ["Sc", 0.296, 0.8094, 0.9318], ["O", 0.3767, 0.7788, 0.8437], ["O", 0.1965, 0.4425, 0.7907], ["O", 0.5016, 0.4952, 0.6711], ["O", 0.0003, 0.997, 0.6693], ["O", 0.4448, 0.0677, 0.7867], ["O", 0.3337, 0.1645, 0.6714], ["O", 0.3337, 0.6679, 0.961], ["O", 0.1671, 0.1812, 0.7868], ["O", 0.6651, 0.6516, 0.9078], ["Sc", 0.4959, 0.9757, 0.8713], ["O", 0.4866, 0.3138, 0.7271], ["O", 0.3208, 0.4927, 0.7211], ["O", 0.6435, 0.1397, 0.9022], ["O", 0.9779, 0.5285, 0.7863], ["O", 0.3465, 0.9903, 0.9044], ["O", 0.641, 0.6278, 0.7277], ["O", 0.1789, 0.1861, 0.9052], ["O", 0.1761, 0.1462, 0.727], ["O", 0.6429, 0.3621, 0.847], ["O", 0.6521, 0.3242, 0.9619], ["O", 0.3292, 0.6626, 0.6706], ["Ti", 0.0557, 0.2232, 0.8693], ["O", 0.1742, 0.3372, 0.6702], ["Sc", 0.8045, 0.8111, 0.7532], ["Sc", 0.2797, 0.8839, 0.8146], ["O", 0.1149, 0.8514, 0.8453], ["O", 0.0008, 0.4976, 0.6695], ["O", 0.8146, 0.4866, 0.9014], ["O", 0.6266, 0.921, 0.7864], ["O", 0.4455, 0.3187, 0.794], ["Sc", 0.7962, 0.8334, 0.8708], ["Sc", 0.6979, 0.0195, 0.933], ["Sc", 0.5073, 0.6693, 0.9338], ["O", 0.8104, 0.4816, 0.7321], ["O", 0.1706, 0.842, 0.6706], ["O", 0.8261, 0.159, 0.9625], ["O", 0.654, 0.8463, 0.8414], ["O", 0.7884, 0.6386, 0.7811], ["O", 0.9734, 0.8148, 0.7315], ["Sc", 0.5076, 0.1624, 0.6997], ["O", 0.4923, 0.3413, 0.9111], ["Ti", 0.5077, 0.763, 0.8105], ["O", 0.0046, 0.4961, 0.9622], ["Sc", 0.0687, 0.0029, 0.814], ["Sc", 0.5974, 0.4962, 0.8716], ["Sc", 0.7147, 0.0121, 0.6988], ["O", 0.3859, 0.0612, 0.8457], ["O", 0.1728, 0.8313, 0.9619], ["O", 0.5057, 0.5042, 0.9616], ["O", 0.654, 0.8293, 0.6706]]}, "definitions": "The barrier for holes is the channel's valence edge less the insulator's, and that for electrons is the insulator's conduction edge less the channel's. By our own rule, the glass's valence edge passes over one filled level for every 20 anions, which in oxides usually puts it 0.2 to 0.7 eV under the highest, and with nitrogen can put it further. Its conduction edge passes over up to as many empty levels that are spread over fewer than ten atoms.", "run_times": ["r²SCAN and HSE06 on the channel's crystal (8 atoms): 8 s on 16 vCPUs (Intel Xeon).", "melt, quench and vibrations of the glass with PET-MAD, 6 runs (107 atoms): 843 to 2,579 s each on 4 vCPUs (AMD EPYC, Intel Xeon).", "r²SCAN relaxation of the glass in the DFT code, 6 runs (107 atoms): 112 to 382 s each on 16 vCPUs (AMD EPYC, Intel Xeon).", "levels of the glass in the DFT code, once with HSE06 and twice with dielectric-dependent PBE0, 6 runs (107 atoms): 259 to 452 s each on 16 vCPUs (AMD EPYC, Intel Xeon).", "melt and quench of the insulator on the channel with PET-MAD, 10 runs (282 atoms): 855 to 9,969 s each on 16 vCPUs (AMD EPYC, Intel Xeon).", "r²SCAN relaxation of the stack in the DFT code, 10 runs (378 atoms): 198 to 500 s each on 16 vCPUs (AMD EPYC, Intel Xeon)."]}